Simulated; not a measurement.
{"title": "Electromigration barriers: the Si vacancy on RuSi(211)", "crystal": {"formula": "RuSi", "structure": "CsCl type", "space group": "Pm-3m (221)", "r²SCAN conventional cell's edges in Å, and its angles": [2.914, 2.914, 2.914, 90.0, 90.0, 90.0]}, "face": "An ideal cut, bare and relaxed, with no search for a reconstruction or segregation. It has Ru and Si outermost.", "method": "Plane-wave PAW DFT, in a periodic slab of 96 atoms, 8.2 Å thick, with its lowest layers held, about 15 Å of vacuum and a dipole correction, at the perfect crystal's lattice at 0 K, with no spin–orbit coupling or zero-point energy. The learned potential PET-MAD proposed the starting structures, and gives none of the values. Structures and vibrations are r²SCAN's, without spin, with 0.25 eV of Gaussian smearing and k-points about 0.25 Å⁻¹ apart. Energies are single points on an interpolated mesh that is twice as fine, extrapolated from 0.15 eV of smearing to none, each with a search for lower electronic and magnetic states at 0.31 Å⁻¹. PBEsol and RPBE take those structures, scaled to their own volumes of the crystal. The smooth cutoff's middle is 450 eV in r²SCAN and 360 eV in the others.", "lab_check": "This method missed its lab check. The main method differed from 11 measured barriers of a metal's own adatom, on faces of Al, Cu, Ir, Rh and W, by 22% on average (9 too high), and gave no value for 1 more. Our limit for passing is 20%. Vacancies, formation energies and compounds' faces are unchecked.", "our_tests": "In r²SCAN, on pure metals, larger slabs moved 47 defects' easiest barriers on average by 5% of their mean size (0.29 eV at most, and 8 by over 10%), their formation energies by 10% (0.22 eV, and 22), and 39 activation energies by 4% (0.28 eV, and 7). Denser k-points moved barriers and activation energies by under 1% on average, and δD's prefactor by up to twofold. Compounds' faces weren't tested so. A search can miss a lower form or route. ", "about": "As this defect travels it carries 1 Si atom the other way. A migration barrier is the highest saddle of the lowest route found on which the defect advances without end, over the lowest form that has the same atoms, which needn't lie on that route. How much it carries depends on its number too, so the activation energy adds its formation energy, with atoms taken from or given to the bulk. That is an effective energy at 300 °C, with the chemical potentials that the bulk's single defects set at the exact composition. δD is its number per area in equilibrium, with its vibrations' entropy, times its diffusion coefficient and an atom's volume, on a terrace with no steps or thermal expansion. Neither δD nor the activation energy is given where it forms for under 0.15 eV in this slab, since a face with so cheap a defect wouldn't stay as it was cut. Rates are from classical harmonic transition-state theory, with the forms in equilibrium with each other, and are poor for barriers under about 0.15 eV. All methods use r²SCAN's vibrations of all the free atoms, in which any mode under 0.8 THz counts as that, but for a saddle's unstable one. Diffusion is that of a walk on the listed hops. A hop with no prefactor of its own takes that of r²SCAN's limiting one, and a form with no vibrations of its own takes the entropy of r²SCAN's lowest. The walk's count of parallel paths can be threefold off. The temperatures stand for a working chip, an accelerated test and the hottest step in making its wiring, at zero pressure. The current's force isn't calculated here. Lengths are in Å, volumes in Å³, charges in e and moments in μB. Bader charges are rough, and are left out where the program found their basins unstable.", "search": {"about": "The potential tried hops of near atoms of either element into an empty site, and of two in a chain where one alone fell back. The defect had to stay within about 5 Å across, with at most three further misplaced atoms or empty sites, and no deeper than 1.6 Å. It sought no saddle over 7 eV. r²SCAN screened the likely hops by single points, and refined the lowest routes by climbing-image elastic bands.", "on the potential": {"forms": 27, "elastic bands": 93}, "in r²SCAN": {"single points": 7, "relaxations": 2, "elastic bands": 2}}, "supercell": [[12.362, 0.0, 0.0], [0.0, 10.0935, 0.0], [0.0, 0.0, 23.0]], "top layers of the clean face, in r²SCAN": {"Si": {"mean Bader charge": 0.62}, "Ru": {"mean Bader charge": -0.81}}, "forms, with energies over each method's lowest": [{"form": 1, "energy, eV": {"r²SCAN": 0.0, "PBEsol": 0.0, "RPBE": 0.0}, "in r²SCAN": {"parts": [{"part": "Si vacancy", "site's depth under the top": 0.0, "neighbours": {"Ru": "3 at 2.51, 1 at 2.60, 1 at 2.67", "Si": "1 at 2.77, 2 at 2.79"}, "neighbours in the perfect cell": {"Ru": "3 at 2.48, 1 at 2.50, 1 at 2.54", "Si": "2 at 2.80, 1 at 2.87"}, "neighbours' mean Bader charges": {"Ru": -0.77, "Si": 0.72}}], "structure": {"elements, in order": "Si18Ru18Si29Ru30", "positions": [[2.0603, 0.8411, 6.5], [0.0, 2.5234, 7.6895], [2.0603, 4.2056, 8.8791], [2.0603, 5.8879, 6.5], [0.0, 7.5702, 7.6895], [2.0603, 9.2524, 8.8791], [6.181, 0.8411, 6.5], [4.1207, 2.5234, 7.6895], [6.181, 4.2056, 8.8791], [6.181, 5.8879, 6.5], [4.1207, 7.5702, 7.6895], [6.181, 9.2524, 8.8791], [10.3017, 0.8411, 6.5], [8.2413, 2.5234, 7.6895], [10.3017, 4.2056, 8.8791], [10.3017, 5.8879, 6.5], [8.2413, 7.5702, 7.6895], [10.3017, 9.2524, 8.8791], [2.0603, 3.3645, 6.5], [0.0, 0.0, 7.6895], [2.0603, 1.6823, 8.8791], [2.0603, 8.4113, 6.5], [0.0, 5.0468, 7.6895], [2.0603, 6.7291, 8.8791], [6.181, 3.3645, 6.5], [4.1207, 0.0, 7.6895], [6.181, 1.6823, 8.8791], [6.181, 8.4113, 6.5], [4.1207, 5.0468, 7.6895], [6.181, 6.7291, 8.8791], [10.3017, 3.3645, 6.5], [8.2413, 0.0, 7.6895], [10.3017, 1.6823, 8.8791], [10.3017, 8.4113, 6.5], [8.2413, 5.0468, 7.6895], [10.3017, 6.7291, 8.8791], [0.0, 0.8344, 10.0286], [2.064, 2.4883, 11.28], [0.0001, 4.148, 12.491], [2.0119, 0.7968, 13.6912], [-0.0001, 5.8676, 9.9959], [2.0676, 7.5262, 11.2746], [0.0001, 9.2201, 12.4026], [2.0892, 5.8426, 13.7321], [0.0, 7.5491, 14.6547], [4.1226, 0.814, 9.9931], [6.181, 2.4924, 11.28], [4.0736, 4.1765, 12.4305], [6.1809, 0.8163, 13.7763], [4.1357, 2.4718, 14.6777], [4.1259, 5.8546, 10.0043], [6.181, 7.539, 11.2794], [4.1216, 9.2418, 12.411], [6.1811, 5.8713, 13.7612], [4.1367, 7.5176, 14.6949], [8.2394, 0.814, 9.9931], [10.298, 2.4883, 11.28], [8.2881, 4.1766, 12.4303], [10.3501, 0.7969, 13.6914], [8.2265, 2.4716, 14.6776], [8.2361, 5.8547, 10.0044], [10.2943, 7.5262, 11.2746], [8.2404, 9.2418, 12.4109], [10.2729, 5.8429, 13.7325], [8.2255, 7.5173, 14.6945], [0.0001, 3.3681, 10.0315], [2.0771, 10.0545, 11.2232], [0.0, 1.6442, 12.3202], [2.0735, 3.2937, 13.546], [0.0, 9.9541, 14.6036], [0.0, 8.4151, 10.026], [2.063, 5.0228, 11.2195], [-0.0001, 6.7083, 12.3132], [2.0887, 8.2935, 13.5629], [0.0, 5.1336, 14.6353], [4.115, 3.3445, 10.0349], [6.181, 10.0579, 11.2099], [4.134, 1.6457, 12.3399], [6.181, 3.2869, 13.5742], [4.0933, 10.0748, 14.6275], [4.1205, 8.3886, 10.0354], [6.181, 4.9993, 11.22], [4.1472, 6.6941, 12.3514], [6.181, 8.3616, 13.584], [4.1415, 5.0155, 14.6447], [8.2469, 3.3445, 10.0348], [10.2851, 10.0546, 11.2232], [8.2281, 1.6456, 12.3399], [10.2885, 3.2937, 13.5459], [8.2685, 10.0747, 14.6275], [8.2415, 8.3887, 10.0353], [10.2989, 5.0226, 11.2195], [8.2148, 6.6942, 12.3513], [10.2733, 8.2937, 13.5629], [8.2206, 5.0153, 14.6448]]}}}, {"form": 2, "energy, eV": {"r²SCAN": 0.54, "PBEsol": 0.72, "RPBE": 0.59}, "in r²SCAN": {"parts": [{"part": "Si vacancy", "site's depth under the top": 0.9}]}}], "hops, with energies likewise": [{"hop": 1, "from form": 1, "to form": 2, "moves": ["Si goes 2.74 Å, from Si's site to Si's site"], "saddle, eV": {"r²SCAN": 1.18, "PBEsol": 1.35, "RPBE": 1.17}, "r²SCAN Vineyard prefactor from form 1, THz": 7.2}, {"hop": 2, "from form": 1, "to form": 2, "moves": ["Si goes 4.09 Å, from Si's site to Si's site"], "saddle, eV": {"r²SCAN": 2.12, "PBEsol": 2.46}, "r²SCAN Vineyard prefactor from form 1, THz": 12.0}], "directions": {"along [01-1]": {"the hops in one period of r²SCAN's route, each in some orientation and sense": [1, 1], "limiting hop": {"r²SCAN": 1, "PBEsol": 1, "RPBE": 1}, "migration barrier, eV": {"r²SCAN": 1.18, "PBEsol": 1.35, "RPBE": 1.17, "spread": "0.19 eV, or 15% of their mean size"}, "activation energy, with its formation, eV": {"r²SCAN": 3.23, "PBEsol": 3.34, "RPBE": 2.95, "spread": "0.39 eV, or 12% of their mean size"}, "rates": {"r²SCAN unstable mode, i THz": 4.2, "r²SCAN Vineyard prefactor from form 1, in the fixed cell, THz": 7.2, "log10 of the passages over one such saddle each way, per second, over the number of defects in the lowest form": {"100 °C": {"r²SCAN": -3.1, "PBEsol": -5.4, "RPBE": -2.9, "spread": 2.5}, "300 °C": {"r²SCAN": 2.5, "PBEsol": 1.0, "RPBE": 2.6, "spread": 1.6}, "400 °C": {"r²SCAN": 4.0, "PBEsol": 2.7, "RPBE": 4.1, "spread": 1.4}}}, "log10 of the defect's own diffusion coefficient at 300 °C, in cm²/s": {"r²SCAN": -12.6, "PBEsol": -14.1, "RPBE": -12.5}, "log10 of δD, in cm³/s": {"100 °C": {"r²SCAN": -54.0, "PBEsol": -55.4, "RPBE": -50.2, "spread": 5.2}, "300 °C": {"r²SCAN": -38.7, "PBEsol": -39.7, "RPBE": -36.3, "spread": 3.4}, "400 °C": {"r²SCAN": -34.5, "PBEsol": -35.3, "RPBE": -32.4, "spread": 2.9}}, "limiting saddle, in r²SCAN": {"moving atoms": [{"element": "Si", "off the straight line": 0.38, "neighbours": {"Ru": "2 at 2.28, 1 at 2.49"}, "Bader charge": 0.61}], "structure": {"elements, in order": "Si18Ru18Si29Ru30", "positions": [[2.0603, 0.8411, 6.5], [0.0, 2.5234, 7.6895], [2.0603, 4.2056, 8.8791], [2.0603, 5.8879, 6.5], [0.0, 7.5702, 7.6895], [2.0603, 9.2524, 8.8791], [6.181, 0.8411, 6.5], [4.1207, 2.5234, 7.6895], [6.181, 4.2056, 8.8791], [6.181, 5.8879, 6.5], [4.1207, 7.5702, 7.6895], [6.181, 9.2524, 8.8791], [10.3017, 0.8411, 6.5], [8.2413, 2.5234, 7.6895], [10.3017, 4.2056, 8.8791], [10.3017, 5.8879, 6.5], [8.2413, 7.5702, 7.6895], [10.3017, 9.2524, 8.8791], [2.0603, 3.3645, 6.5], [0.0, 0.0, 7.6895], [2.0603, 1.6823, 8.8791], [2.0603, 8.4113, 6.5], [0.0, 5.0468, 7.6895], [2.0603, 6.7291, 8.8791], [6.181, 3.3645, 6.5], [4.1207, 0.0, 7.6895], [6.181, 1.6823, 8.8791], [6.181, 8.4113, 6.5], [4.1207, 5.0468, 7.6895], [6.181, 6.7291, 8.8791], [10.3017, 3.3645, 6.5], [8.2413, 0.0, 7.6895], [10.3017, 1.6823, 8.8791], [10.3017, 8.4113, 6.5], [8.2413, 5.0468, 7.6895], [10.3017, 6.7291, 8.8791], [0.0077, 0.8191, 10.0121], [2.0615, 2.4582, 11.3189], [-0.0051, 4.1917, 12.4456], [0.7865, 1.9594, 14.6878], [0.0017, 5.8666, 9.9975], [2.0586, 7.5327, 11.2848], [0.0541, 9.2673, 12.4513], [2.0727, 5.9074, 13.7512], [-0.0299, 7.5024, 14.6679], [4.116, 0.8157, 9.9927], [6.1609, 2.4905, 11.2878], [4.1392, 4.2166, 12.392], [6.1594, 0.7931, 13.7414], [4.0533, 2.4499, 14.6201], [4.12, 5.864, 9.9998], [6.1707, 7.5493, 11.2887], [4.0654, 9.2917, 12.411], [6.1909, 5.8669, 13.7429], [4.1498, 7.5163, 14.6955], [8.2425, 0.8179, 9.9961], [10.3178, 2.4858, 11.3006], [8.2768, 4.1692, 12.448], [10.2769, 0.7745, 13.6485], [8.2197, 2.4703, 14.6879], [8.2406, 5.8602, 9.9992], [10.2971, 7.5287, 11.2778], [8.2319, 9.2353, 12.4065], [10.2788, 5.829, 13.7646], [8.2159, 7.5121, 14.6972], [-0.0019, 3.3551, 10.0352], [2.061, 10.0329, 11.1646], [-0.0116, 1.6635, 12.3457], [2.0975, 3.4318, 13.5411], [-0.1599, 9.9796, 14.6663], [-0.0204, 8.3969, 10.0295], [2.0614, 5.0301, 11.1919], [-0.0061, 6.7106, 12.3332], [2.0689, 8.3205, 13.5872], [0.0041, 5.068, 14.6394], [4.1174, 3.3547, 10.0151], [6.1832, 10.056, 11.2148], [4.1425, 1.6713, 12.316], [6.174, 3.2714, 13.5968], [4.0916, 10.0578, 14.599], [4.1338, 8.3885, 10.0297], [6.1754, 5.001, 11.228], [4.1326, 6.7179, 12.3474], [6.1715, 8.3637, 13.6006], [4.1524, 5.0408, 14.6341], [8.2436, 3.351, 10.0391], [10.3012, 10.0621, 11.2317], [8.2276, 1.6505, 12.3418], [10.2878, 3.281, 13.5787], [8.2426, 10.076, 14.6293], [8.246, 8.3946, 10.0374], [10.2964, 5.0177, 11.2359], [8.1986, 6.6878, 12.3471], [10.2484, 8.2751, 13.5658], [8.2189, 5.0155, 14.6554]]}}}, "across [01-1]": {"the hops in one period of r²SCAN's route, each in some orientation and sense": [2, 1], "limiting hop": {"r²SCAN": 2, "PBEsol": 2, "RPBE": 2}, "migration barrier, eV": {"r²SCAN": 2.12, "PBEsol": 2.46}, "activation energy, with its formation, eV": {"r²SCAN": 4.17, "PBEsol": 4.45, "RPBE": 3.84, "spread": "0.61 eV, or 15% of their mean size"}, "rates": {"r²SCAN unstable mode, i THz": 3.0, "r²SCAN Vineyard prefactor from form 1, in the fixed cell, THz": 12.0, "log10 of the passages over one such saddle each way, per second, over the number of defects in the lowest form": {"100 °C": {"r²SCAN": -15.5, "PBEsol": -20.2, "RPBE": -14.7, "spread": 5.5}, "300 °C": {"r²SCAN": -5.6, "PBEsol": -8.6, "RPBE": -5.0, "spread": 3.6}, "400 °C": {"r²SCAN": -2.8, "PBEsol": -5.4, "RPBE": -2.3, "spread": 3.1}}}, "log10 of the defect's own diffusion coefficient at 300 °C, in cm²/s": {"r²SCAN": -19.9, "PBEsol": -22.9, "RPBE": -19.3}, "log10 of δD, in cm³/s": {"100 °C": {"r²SCAN": -65.7, "PBEsol": -69.4, "RPBE": -61.2, "spread": 8.2}, "300 °C": {"r²SCAN": -46.0, "PBEsol": -48.4, "RPBE": -43.1, "spread": 5.3}, "400 °C": {"r²SCAN": -40.6, "PBEsol": -42.6, "RPBE": -38.1, "spread": 4.5}}, "limiting saddle, in r²SCAN": {"moving atoms": [{"element": "Si", "off the straight line": 1.26, "neighbours": {"Ru": "1 at 2.26, 1 at 2.30"}, "Bader charge": 0.6}], "structure": {"elements, in order": "Si18Ru18Si29Ru30", "positions": [[2.0603, 0.8411, 6.5], [0.0, 2.5234, 7.6895], [2.0603, 4.2056, 8.8791], [2.0603, 5.8879, 6.5], [0.0, 7.5702, 7.6895], [2.0603, 9.2524, 8.8791], [6.181, 0.8411, 6.5], [4.1207, 2.5234, 7.6895], [6.181, 4.2056, 8.8791], [6.181, 5.8879, 6.5], [4.1207, 7.5702, 7.6895], [6.181, 9.2524, 8.8791], [10.3017, 0.8411, 6.5], [8.2413, 2.5234, 7.6895], [10.3017, 4.2056, 8.8791], [10.3017, 5.8879, 6.5], [8.2413, 7.5702, 7.6895], [10.3017, 9.2524, 8.8791], [2.0603, 3.3645, 6.5], [0.0, 0.0, 7.6895], [2.0603, 1.6823, 8.8791], [2.0603, 8.4113, 6.5], [0.0, 5.0468, 7.6895], [2.0603, 6.7291, 8.8791], [6.181, 3.3645, 6.5], [4.1207, 0.0, 7.6895], [6.181, 1.6823, 8.8791], [6.181, 8.4113, 6.5], [4.1207, 5.0468, 7.6895], [6.181, 6.7291, 8.8791], [10.3017, 3.3645, 6.5], [8.2413, 0.0, 7.6895], [10.3017, 1.6823, 8.8791], [10.3017, 8.4113, 6.5], [8.2413, 5.0468, 7.6895], [10.3017, 6.7291, 8.8791], [-0.0037, 0.8338, 10.0214], [2.0483, 2.4711, 11.2486], [0.0607, 4.1957, 12.4745], [2.0432, 0.7239, 13.7064], [0.0015, 5.8693, 9.9884], [2.0775, 7.4878, 11.3127], [0.0147, 9.2224, 12.4075], [0.9338, 3.4439, 15.6207], [0.081, 7.635, 14.6256], [4.1263, 0.8182, 9.9954], [6.1726, 2.5019, 11.2879], [4.033, 4.2327, 12.4458], [6.214, 0.8324, 13.7607], [4.162, 2.4767, 14.669], [4.1238, 5.8517, 9.9979], [6.1727, 7.5365, 11.277], [4.1232, 9.2526, 12.4003], [6.1558, 5.8734, 13.75], [4.1194, 7.5144, 14.6246], [8.2417, 0.8179, 9.9954], [10.3089, 2.497, 11.2916], [8.2804, 4.1795, 12.4301], [10.3288, 0.8079, 13.6969], [8.243, 2.4846, 14.6789], [8.2369, 5.8556, 10.0065], [10.313, 7.5286, 11.2827], [8.2576, 9.2395, 12.4213], [10.2261, 5.8047, 13.67], [8.2135, 7.5293, 14.7018], [-0.02, 3.3662, 10.0199], [2.0808, 10.0534, 11.2222], [-0.0046, 1.644, 12.3022], [2.0409, 3.2036, 13.6182], [-0.0257, 10.0135, 14.6115], [-0.0027, 8.4383, 10.0023], [2.0643, 4.9687, 11.1857], [-0.0079, 6.7235, 12.2678], [2.1068, 8.3324, 13.5506], [-0.0002, 5.2179, 14.5876], [4.1349, 3.3397, 10.0267], [6.1809, 10.0647, 11.2259], [4.116, 1.6703, 12.3446], [6.1795, 3.3042, 13.5922], [4.1625, 10.0815, 14.6249], [4.122, 8.4069, 10.0127], [6.1984, 4.9932, 11.2203], [4.1747, 6.7085, 12.3023], [6.1958, 8.3648, 13.5846], [4.1256, 5.0468, 14.6071], [8.2492, 3.3408, 10.0314], [10.2776, 10.0442, 11.2426], [8.2304, 1.6582, 12.3499], [10.2882, 3.3142, 13.5576], [8.2679, 10.0678, 14.637], [8.2378, 8.3931, 10.0341], [10.2882, 5.02, 11.2149], [8.2241, 6.7053, 12.3507], [10.2912, 8.2723, 13.5941], [8.1963, 5.0394, 14.657]]}}}}, "for reference, copper's vacancy on (111), calculated alike": {"migration barrier, eV": {"r²SCAN": 0.74, "PBEsol": 0.75, "RPBE": 0.63}, "activation energy, with its formation, eV": {"r²SCAN": 1.61, "PBEsol": 1.68, "RPBE": 1.35}}, "doubts": ["In r²SCAN the Ru vacancy on (211) forms for under 0.15 eV, so in equilibrium this face wouldn't stay as it was cut.", "Some of these results are doubtful; see the notes after them."], "notes_on_the_results": {"doubts": ["In r²SCAN the Si adatom on (211) forms for under 0.15 eV, so in equilibrium this face wouldn't stay as it was cut."]}, "run_times": ["r²SCAN relaxation of the crystal, and its stresses in each functional, in the DFT code (2 atoms): 18 s on 16 vCPUs (AMD EPYC).", "r²SCAN relaxation of the clean face in the DFT code (16 atoms): 13 s on 16 vCPUs (AMD EPYC).", "r²SCAN relaxation, 3 runs (95 to 96 atoms): 30 to 160 s each on 16 vCPUs (AMD EPYC, AMD EPYC 9755).", "r²SCAN single point, with a search for lower electronic states, in the DFT code, 5 runs (95 to 96 atoms): 32 to 37 s each on one H100.", "PBEsol single point, with a search for lower electronic states, in the DFT code, 5 runs (95 to 96 atoms): 17 to 41 s each on one H100.", "RPBE single point, with a search for lower electronic states, in the DFT code, 5 runs (95 to 96 atoms): 16 to 23 s each on one H100.", "r²SCAN vibrations in the DFT code (96 atoms): 65 s on one H100.", "search for forms and paths on a learned potential, 2 runs (95 atoms): 678 to 1,526 s each on 16 vCPUs (AMD EPYC, Intel Xeon).", "r²SCAN single points on proposed structures in the DFT code, 2 runs (95 atoms): 18 to 21 s each on one H100.", "r²SCAN climbing-image elastic band in the DFT code, 2 runs (95 atoms): 30 to 81 s each on one H100.", "r²SCAN vibrations, for some of the atoms, in the DFT code, 11 runs (95 atoms): 103 to 150 s each on one H100."]}